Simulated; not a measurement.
{"formula": "Ba3Sn2P4", "space_group": "P2_1/c", "property": "refractive index and optical absorption", "method": {"name": "r²SCAN+rVV10 by independent particles, moved to HSE06's gap, without excitons, local fields, phonons or spin–orbit coupling", "program": "dft", "known_error": "In our tests on 54 crystals with direct gaps over 1.2 eV, it missed the refractive index measured below the gap by 3% on average, while Abbe numbers were about a quarter too high, and absorption near the edge was often only half the measured."}, "notes": ["The onsets share the error of HSE06's gap. In our tests on 150 semiconductors to which it gave 1 to 4 eV, HSE06 missed the measured gap by 0.3 eV on average, and was up to about 1 eV too narrow in ionic ones."], "caution": "The crystal's structure or ground state is in some doubt; see the notes after the results.", "values": {"refractive_index_at_long_wavelengths": 3.02, "electronic_permittivity": 9.1, "refractive_index_at_589_nm": 3.86, "refractive_index_at_589_nm_by_polarisation": {"at 10° from a": 3.75, "along b": 3.88, "nearly perpendicular to the ab plane": 3.94}, "birefringence_at_long_wavelengths": 0.134, "birefringence_at_589_nm": 0.186, "abbe_number": null, "onset_of_direct_absorption_at_1_per_μm_eV": 1.67, "onset_above_band_gap_eV": 0.22, "onset_of_direct_absorption_at_10_per_μm_eV": 2.04, "direct_absorption_at_589_nm_per_μm": 13, "efficiency_of_an_ideal_solar_cell_0.5_μm_thick_by_direct_absorption_percent": 24.8}, "structure": {"cell": {"a": 7.915, "b": 19.515, "c": 7.745, "beta": 112.54}, "sites": [["Ba", "4e", 0.2082, 0.1823, 0.0068], ["Ba", "4e", 0.2604, 0.0664, 0.5129], ["Ba", "4e", 0.2633, 0.5597, 0.5092], ["Sn", "4e", 0.2098, 0.6217, 0.0214], ["Sn", "4e", 0.3158, 0.7421, 0.8919], ["P", "4e", 0.0014, 0.553, 0.7528], ["P", "4e", 0.0425, 0.682, 0.2125], ["P", "4e", 0.4933, 0.5647, 0.243], ["P", "4e", 0.4905, 0.2028, 0.7919]], "relaxed_in": "r²SCAN+rVV10", "starting_structure": "a calculated one from the Materials Project"}, "ground_state": {"method": "r²SCAN+rVV10", "program": "dft", "energy_above_hull_meV_per_atom": 0, "magnetic_order": "none"}, "notes_on_the_results": {"notes": ["Every transition is moved up by 0.38 eV, which makes the least direct gap 1.55 eV, as in HSE06. The band gap in HSE06 is 1.45 eV, and without phonons nothing is absorbed between the two.", "The transition across r²SCAN+rVV10's least direct gap, at Γ, is forbidden or nearly so: its Kane energy 2|p|²/m is under 0.01 eV. The first transition at that point whose mean Kane energy is 1 eV or more lies 0.58 eV higher.", "Some polarisation reaches 1 per μm at 1.66 eV, and at 1.75 eV all of them do, a spread of 0.10 eV. The first polarisation lies at 36° from c and the last at 22° from a, 81° apart.", "Up to 9 eV, the mean ε₂, smoothed by 0.1 eV, has peaks of 9.0 at 2.8 eV and 12 at 4.5 eV.", "Light of 589 nm lies above the direct gap, so the index there is the real part of a complex one, which we haven't tested and which can change fast with the wavelength. The mean index doesn't rise from 656 nm to 486, where it is 3.71 and 3.63, so it has no Abbe number.", "Sunlight (AM1.5G) offers 30.7 mA/cm² above the band gap of 1.45 eV, of which a film 500 nm thick on a mirror, with no reflection at its front, absorbs 23.5 by direct transitions. With only the radiative loss of a perfect absorber with that gap, a film's efficiency would be 24.8%.", "The remaining notes are on the crystal's structure and ground state.", "At its size, the gap in r²SCAN+rVV10 is typically 20 to 40% too narrow, by our tests, and can be under half the real one."]}, "run_times": {"this_property": ["HSE06 single point with band energies (36 atoms, 6 k-points, bands at 7 k-points): 50 s on 32 vCPUs (AMD EPYC).", "r²SCAN+rVV10 single point with independent-particle optics (36 atoms, 20 k-points, 408 bands, k·p interpolation between the k-points): 89 s on 16 vCPUs (AMD EPYC).", "r²SCAN+rVV10 single point with independent-particle optics (36 atoms, 20 k-points, 1 k-point for the optics, 117 empty bands): 76 s on 16 vCPUs (AMD EPYC).", "Together these used 71 vCPU-minutes."]}}